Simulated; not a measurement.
{"reaction": "LaCp3 + HF → LaCp2F + CpH", "what": "Exchange of Cp in tris(cyclopentadienyl)lanthanum with HF, in the gas", "ligands": {"Cp": "cyclopentadienyl"}, "about": "Each species is calculated as one uncharged molecule in vacuum, in its lowest form found, whatever its form in a real solid, liquid or vapour. Molecules are chosen to fill series, and some have never been made.", "series": ["Exchange of Cp in MCp3 with HF, in the gas", "Exchange of X in LaX3 with HF, in the gas", "Exchange of Cp in LaCp3 with a co-reactant, in the gas"], "method": {"program": "The DFT code, in Gaussian basis sets, with all electrons and scalar relativity (X2C).", "structures": "Shapes, conformers and spins were searched with the learned potential OrbMol-v2. The lowest few of each spin were then relaxed in PBE0-D3(BJ), which also gave the harmonic vibrations. That used x2c-TZVPPall on C and H, and the energies' basis on other atoms.", "energies": "Single points on those structures, each with a search for lower electronic states, in x2c-TZVPPall (quadruple zeta from K on) with added diffuse functions, and with no counterpoise correction. Open shells are unrestricted, and so is a singlet where that lowers it. Each species has the spin that is lowest in ωB97M-V, which is the main method. ωB97M(2) is a double hybrid.", "CCSD(T)": "On restricted Hartree–Fock orbitals, in x2c-TZVPPall, plus MP2's change on going to x2c-QZVPPall with added diffuse functions. Hf to Hg instead have cc-pwCVTZ-PP and cc-pwCVQZ-PP, with core potentials. The valence is correlated, with any shells just under it, and the rest is frozen. It isn't extrapolated to a complete basis.", "thermal_terms": "An ideal gas at 1 bar, of rigid rotors with PBE0-D3(BJ)'s unscaled harmonic vibrations. The entropy of modes under about 100 cm⁻¹ is damped by Grimme's formula. Only one conformer counts, so entropies and free energies of floppy molecules are rough. All the methods share these terms, and the spin–orbit shift.", "charges_and_bond_orders": "Intrinsic charges and spin populations come from the DFT code's own form of intrinsic atomic orbitals, and bond orders are Wiberg–Mayer indices in similar orbitals.", "spin_orbit_coupling": "Its shift is that of self-consistent two-component PBE0, in a triple-zeta basis with spin–orbit core potentials on heavy atoms. A light degenerate radical has its first-order lowering instead, and a free F, Cl or Br atom has its hydride's shift plus that lowering (an atom's from the DFT code's built-in PBE atom)."}, "check_against_measurements": "This reaction counts as unchecked, as the check had too few cases like it. On 30 measured exchange enthalpies (nearly all the mean, per ligand, of replacing all of a centre's halides, methyls or hydrides with HF or water), ωB97M-V is off by a mean of 5 kJ/mol (11%), and passes the marks that were set beforehand.", "check_of_the_search": "Of 139 random reactions that were searched again, with 2.5 times the effort and other random starts, 0 of 263 species and 2 of 32 saddles came out over 4 kJ/mol lower. The largest fall in a barrier was 41 kJ/mol (13%). The reaction enthalpies moved by a mean of 0.1 kJ/mol (0.04%). That leaves out 1 whose repeat hadn't ended.", "products_less_reactants": {"enthalpy_at_298_K_kJ_per_mol": {"ωB97M-V": -7.7, "PBE0-D3(BJ)": -8.2, "r²SCAN-D4": -17.1, "ωB97M(2)": -1.3, "CCSD(T)": 0.4}, "agreement": "The 5 values leave its sign open, as at least one is within 4 kJ/mol of zero. They span 17 kJ/mol, or 226% of ωB97M-V's.", "its_parts_kJ_per_mol": {"ωB97M-V electronic energy": -7.0, "spin–orbit shift": -0.1, "PBE0-D3(BJ) zero-point energy": 2.3, "heating to 298 K": -2.9}, "PBE0-D3(BJ)_entropy_at_298_K_J_per_mol_K": 72, "ωB97M-V_Gibbs_energy_at_1_bar_kJ_per_mol": {"298 K": -29, "500 K": -43, "700 K": -56}, "D3(BJ)_dispersion's_part_of_PBE0's_value_kJ_per_mol": 18.7}, "barrier": {"path": "One step, in the reactant's spin, in which one molecule of the co-reactant binds to the centre, and passes a hydrogen to the leaving ligand's donor atom. No other mechanism was searched, and one may be faster. Any complex of the two reactants isn't calculated here. Where a Lewis acid meets a base such as NH3 or H2O, the barrier from their complex can be higher by 100 kJ/mol or more.", "search": "It's the lowest found in 32 tries with the learned potential OrbMol-v2, refined in PBE0-D3(BJ). Only the potential's own saddle, which lies close by, was followed downhill to both sides.", "check_against_measurements": "This kind of step is unchecked, as the check had no such case. A check on 9 measured activation energies (of β-hydride elimination from alkyls of B, Al and Ga, and of the decay of SiH4, Si2H6 and GeH4) missed its marks, as only 5 gave a saddle in PBE0. With ωB97M-V added for such saddles, 9 of the same cases give one, and ωB97M-V is off by a mean of 10 kJ/mol (6.3%), and most on Si2H6, whose saddle lies under its products. Its changes between like molecules are 83% off, and too few are clear for a verdict.", "notes": ["The saddle lies below the separate reactants, which first bind to each other.", "In enthalpy the saddle lies below the separate products, so parting those takes more than this barrier."], "from_the_separate_reactants_to_the_saddle_without_tunnelling": {"enthalpy_at_298_K_kJ_per_mol": {"ωB97M-V": -17.3, "PBE0-D3(BJ)": -22.1, "r²SCAN-D4": -39.2, "ωB97M(2)": -13.1, "CCSD(T)": -9.1}, "agreement": "The 5 values agree on its sign. They span 30 kJ/mol, or 175% of ωB97M-V's.", "its_parts_kJ_per_mol": {"ωB97M-V electronic energy": -8.5, "spin–orbit shift": 0.0, "PBE0-D3(BJ) zero-point energy": -4.5, "heating to 298 K": -4.3}, "PBE0-D3(BJ)_entropy_at_298_K_J_per_mol_K": -128, "ωB97M-V_Gibbs_energy_at_1_bar_kJ_per_mol": {"298 K": 21, "500 K": 48, "700 K": 75}, "D3(BJ)_dispersion's_part_of_PBE0's_value_kJ_per_mol": -7.4}, "saddle_in_PBE0-D3(BJ)": {"imaginary_wavenumber_cm⁻¹": 948, "breaking": [{"bond": "F–H", "length_Å": 1.224, "order": 0.31}, {"bond": "La–C", "length_Å": 3.062, "order": 0.09}], "forming": [{"bond": "C–H", "length_Å": 1.35, "order": 0.43}, {"bond": "La–F", "length_Å": 2.386, "order": 0.37}], "moving_hydrogen's_intrinsic_charge_e": 0.34, "centre's_intrinsic_charge_e": 1.21, "atoms_Å": "La 0.000 0.000 0.000; C -1.878 1.146 -1.753; C -1.227 0.166 -2.523; C 0.101 0.589 -2.734; C 0.270 1.831 -2.096; C -0.950 2.173 -1.479; H -2.911 1.124 -1.438; H -1.663 -0.751 -2.892; H 0.855 0.050 -3.291; H 1.174 2.421 -2.084; H -1.149 3.080 -0.926; C 2.530 -0.058 1.223; C 2.530 1.093 0.407; C 1.649 2.031 0.978; C 1.096 1.456 2.139; C 1.647 0.167 2.292; H 3.104 -0.957 1.050; H 3.117 1.235 -0.489; H 1.440 3.020 0.599; H 0.398 1.935 2.813; H 1.434 -0.522 3.095; C -1.403 -2.633 0.689; C -2.460 -1.758 0.238; C -2.613 -0.744 1.158; C -1.702 -0.973 2.241; C -1.000 -2.128 1.982; H -1.417 -3.700 0.470; H -3.011 -1.871 -0.684; H -3.305 0.083 1.082; H -1.586 -0.341 3.110; H -0.237 -2.567 2.607; F 0.663 -2.162 -0.760; H -0.323 -2.474 -0.105"}}, "rates": {"method": "Transition-state theory for this one path, with no tunnelling or recrossing, for a free precursor molecule in 100 Pa of the co-reactant. It's capped where the step or its reverse would outrun the collisions of hard spheres 5 Å across. Where the two bind by over about 90 kJ/mol, most of the precursor can be held as their complex, and reacts more slowly than this. It's the forward rate alone, in the high-pressure limit, so a small molecule at a reactor's pressure can be far slower, and a surface far faster. The rates aren't checked against measurements, and an error of 10 kJ/mol changes one 8-fold at 300 °C. The methods share their entropies, whose error can be tenfold too, and isn't in the spread.", "200 °C": {"log10_of_the_rate_per_s": {"ωB97M-V": 5.1, "PBE0-D3(BJ)": 5.6, "r²SCAN-D4": 6.9, "ωB97M(2)": 4.6, "CCSD(T)": 4.2}, "spread_across_methods_in_powers_of_ten": 2.7, "at the cap that the reactants' meeting sets": ["r²SCAN-D4"], "in_ωB97M-V": {"set_by": "the saddle", "ΔH_kJ_per_mol": -18, "log10_of_the_prefactor_of_exp(−ΔH/RT)_per_s": 3.1}}, "300 °C": {"log10_of_the_rate_per_s": {"ωB97M-V": 4.8, "PBE0-D3(BJ)": 5.2, "r²SCAN-D4": 6.8, "ωB97M(2)": 4.4, "CCSD(T)": 4.1}, "spread_across_methods_in_powers_of_ten": 2.7, "in_ωB97M-V": {"set_by": "the saddle", "ΔH_kJ_per_mol": -18, "log10_of_the_prefactor_of_exp(−ΔH/RT)_per_s": 3.2}}, "400 °C": {"log10_of_the_rate_per_s": {"ωB97M-V": 4.6, "PBE0-D3(BJ)": 5.0, "r²SCAN-D4": 6.3, "ωB97M(2)": 4.3, "CCSD(T)": 4.0}, "spread_across_methods_in_powers_of_ten": 2.3, "in_ωB97M-V": {"set_by": "the saddle", "ΔH_kJ_per_mol": -18, "log10_of_the_prefactor_of_exp(−ΔH/RT)_per_s": 3.2}}}, "species": [{"species": "LaCp3", "name": "tris(cyclopentadienyl)lanthanum", "formula": "C15H15La", "spin": "singlet", "starts_relaxed": {"by the learned potential": 32, "by DFT, until clearly higher": 1}, "in_PBE0-D3(BJ)": {"bonds_to_the_centre": [{"ligand": "Cp", "count": 3, "binds": "by 5 of its 5 possible donor atoms", "distances_Å": {"La–C": [2.808, 2.81, 2.814, 2.815, 2.832]}, "sum_of_those_bonds'_orders": 1.06, "ligand's_intrinsic_charge_e": -0.38}], "angles_degrees": {"Cp–La–Cp": [120]}, "centre's_charge_e": {"intrinsic": 1.15, "Bader": 1.88}, "dipole_moment_D": 0.01, "highest_filled_level_eV": -5.94, "orbital_gap_eV": 4.54, "zero_point_energy_kJ_per_mol": 657.5, "entropy_at_298_K_J_per_mol_K": 501, "strongest_harmonic_infrared_bands_[cm⁻¹,km/mol]": [[230, 32], [263, 60], [783, 587], [793, 90], [1039, 93]], "atoms_Å": "La 0.000 0.000 0.000; C -1.678 0.941 -2.046; C -0.981 -0.130 -2.630; C 0.368 0.259 -2.779; C 0.499 1.575 -2.300; C -0.761 1.994 -1.834; H -2.733 0.961 -1.811; H -1.404 -1.080 -2.923; H 1.156 -0.336 -3.221; H 1.406 2.159 -2.287; H -0.994 2.967 -1.423; C 2.585 -0.332 1.067; C 2.692 0.777 0.198; C 1.975 1.843 0.767; C 1.424 1.395 1.987; C 1.813 0.057 2.177; H 3.047 -1.299 0.923; H 3.238 0.803 -0.733; H 1.873 2.835 0.350; H 0.839 1.990 2.676; H 1.560 -0.564 3.022; C -1.232 -2.513 0.309; C -2.313 -1.632 0.126; C -2.390 -0.798 1.256; C -1.367 -1.179 2.152; C -0.651 -2.237 1.567; H -0.924 -3.291 -0.376; H -2.965 -1.597 -0.734; H -3.130 -0.027 1.427; H -1.177 -0.741 3.121; H 0.187 -2.757 2.007"}}, {"species": "HF", "name": "hydrogen fluoride", "formula": "HF", "smiles": "F", "spin": "singlet"}, {"species": "LaCp2F", "name": "bis(cyclopentadienyl)fluorolanthanum", "formula": "C10H10FLa", "spin": "singlet", "starts_relaxed": {"by the learned potential": 32, "by DFT, until clearly higher": 1}, "in_PBE0-D3(BJ)": {"bonds_to_the_centre": [{"ligand": "Cp", "count": 2, "binds": "by 5 of its 5 possible donor atoms", "distances_Å": {"La–C": [2.808, 2.808, 2.813, 2.814, 2.82]}, "sum_of_those_bonds'_orders": 1.04, "ligand's_intrinsic_charge_e": -0.4}, {"ligand": "F", "count": 1, "distances_Å": {"La–F": 2.117}, "bond_order": 0.86, "relaxed_force_constant_N_per_m": 232, "ligand's_intrinsic_charge_e": -0.51}], "angles_degrees": {"Cp–La–Cp": [126], "Cp–La–F": [117]}, "centre's_charge_e": {"intrinsic": 1.31, "Bader": 2.02}, "dipole_moment_D": 1.33, "highest_filled_level_eV": -6.6, "orbital_gap_eV": 5.15, "zero_point_energy_kJ_per_mol": 440.9, "entropy_at_298_K_J_per_mol_K": 473, "strongest_harmonic_infrared_bands_[cm⁻¹,km/mol]": [[266, 66], [489, 162], [786, 338], [792, 78], [1038, 75]], "atoms_Å": "La 0.000 0.000 0.000; C -0.442 -1.045 2.574; C -0.192 -2.171 1.769; C 1.169 -2.149 1.391; C 1.759 -1.006 1.961; C 0.761 -0.318 2.684; H -1.389 -0.781 3.022; H -0.911 -2.937 1.512; H 1.676 -2.893 0.792; H 2.795 -0.713 1.870; H 0.905 0.587 3.259; C 1.132 1.673 -1.951; C 2.238 1.189 -1.214; C 2.388 -0.180 -1.501; C 1.363 -0.549 -2.394; C 0.594 0.601 -2.680; H 0.772 2.692 -1.963; H 2.884 1.778 -0.577; H 3.151 -0.833 -1.104; H 1.221 -1.531 -2.824; H -0.257 0.650 -3.345; F -1.985 0.727 -0.118"}}, {"species": "CpH", "name": "cyclopentadiene", "formula": "C5H6", "smiles": "C1=CCC=C1", "spin": "singlet"}], "run_times": ["search over shapes, conformers and spins, with the learned potential OrbMol-v2, 4 runs (2 to 31 atoms): 10 to 206 s each on 4 vCPUs (AMD EPYC, Intel Xeon).", "PBE0-D3(BJ) relaxations and vibrations, in the DFT code, 2 runs (22 to 31 atoms): 184 to 278 s each on 16 vCPUs (AMD EPYC).", "single points in four functionals, with PBE0's charges and bond orders, in the DFT code, 3 runs (22 to 33 atoms): 106 to 211 s each on 16 vCPUs (AMD EPYC).", "PBE0-D3(BJ) relaxations and vibrations, in the DFT code, 2 runs (2 to 11 atoms): 4 to 23 s each on 4 vCPUs (AMD EPYC).", "single points in four functionals, with PBE0's charges and bond orders, in the DFT code, 2 runs (2 to 11 atoms): 9 to 40 s each on 4 vCPUs (AMD EPYC).", "PBE0 single points without and with spin–orbit coupling, in the DFT code, 2 runs (31 to 33 atoms): 15 to 18 s each on 16 vCPUs (AMD EPYC).", "CCSD(T) in a triple-zeta basis, and MP2 in a quadruple-zeta one, in the DFT code, 3 runs (22 to 33 atoms): 38 to 145 s each on one H200.", "PBE0 single points without and with spin–orbit coupling, in the DFT code, 2 runs (2 to 11 atoms): 3 to 6 s each on 4 vCPUs (AMD EPYC).", "CCSD(T) in a triple-zeta basis, and MP2 in a quadruple-zeta one, in the DFT code (2 atoms): 3 s on 4 vCPUs (AMD EPYC).", "PBE0 single points without and with spin–orbit coupling, in the DFT code (22 atoms): 15 s on 8 vCPUs (AMD EPYC).", "CCSD(T) in a triple-zeta basis, and MP2 in a quadruple-zeta one, in the DFT code (11 atoms): 24 s on 8 vCPUs (AMD EPYC).", "search for the saddle point, with the learned potential OrbMol-v2 (33 atoms): 930 s on 4 vCPUs (AMD EPYC).", "PBE0-D3(BJ) saddle search and vibrations, in the DFT code (33 atoms): 278 s on 16 vCPUs (AMD EPYC)."]}